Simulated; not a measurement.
{"formula": "Zr2Ti3Si4", "space_group": "P2_1/c", "property": "Bader charges", "method": {"name": "r²SCAN, with Bader's analysis of the density", "program": "our DFT code", "known_error": "In our tests on over 100 crystals, our DFT code's and VASP's mean charges of an element differed by 0.01 e in the median, and by about 0.3 e at most, in perchlorates, where our DFT code's match a calculation with all the electrons."}, "notes": ["A Bader charge is not an oxidation state: in a salt it's usually smaller, and in an alloy it also counts how the atoms share the space.", "Our own script averages the atoms' charges, and gives any maximum of the density on a bond between two like atoms of a non-metal or metalloid to those atoms.", "Electrons between the atoms, as in an electride, count as an atom's unless the density has a maximum there."], "values": {"mean_charges_e": {"Zr": 1.41, "Ti": 1.2, "Si": -1.6}, "mean_basin_volumes_Å3": {"Zr": 14.8, "Ti": 10.7, "Si": 21.1}}, "structure": {"cell": {"a": 6.823, "b": 6.817, "c": 6.637, "beta": 109}, "sites": [["Zr", "4e", 0.3081, 0.1722, 0.4346], ["Ti", "2a", 0, 0, 0], ["Ti", "4e", 0.2483, 0.677, 0.2539], ["Si", "4e", 0.0065, 0.1252, 0.6302], ["Si", "4e", 0.4214, 0.5359, 0.6402]], "relaxed_in": "r²SCAN", "starting_structure": "a calculated one from the Alexandria database"}, "ground_state": {"method": "r²SCAN", "program": "our DFT code", "energy_above_hull_meV_per_atom": 0, "magnetic_order": "none"}, "run_times": {"this_property": ["Our DFT code, r²SCAN single point with Bader charges (18 atoms, 336 k-points): 21 s on 16 vCPUs (AMD EPYC)."]}}